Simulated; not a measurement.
{"material": "amorphous Y₀.₇Al₀.₃O₁.₅ on GaN", "family": "amorphous insulators on GaN and silicon carbide", "design": {"channel": "GaN", "host": "Y", "guest": "Al", "share": 0.3, "nitrogen": 0}, "what": "one cell of amorphous Y₀.₇Al₀.₃O₁.₅", "formula": "Al12Y28O60", "method": "Quenched from the melt with the learned potential PET-MAD, which also gave the vibrations, and relaxed with its cell in r²SCAN (our DFT code). The gap with vibrations is from one snapshot, so its difference from the gap at rest is noisy. A gap is at Γ. It passes over one filled level for every 20 anions, and up to as many empty ones that are spread over fewer than ten atoms. The optical permittivity is from r²SCAN in VASP.", "check_against_measurements": {"summary": "Barriers for holes were compared with 18 photoemission values from three groups, mostly of simple oxides on GaN. A change of insulator within one group's values was 0.63 eV off, against 1.03 eV for predicting no change, but among the metal oxides alone it was hardly better than predicting no change. Barriers for electrons failed the same check (1.6 eV off, no better than no change), and oxynitrides, the interface's own dipole and the other properties are unchecked.", "properties": {"barrier for holes": {"bar": "missed, with an error in a change of 0.63 eV, where 0.5 was allowed and predicting no change gives 1.03", "least_change_taken_as_resolved": "0.65 eV"}}, "failed": {"barrier for electrons": "an error in a change of 1.63 eV, against a bar of 0.50 and 1.60 for predicting no change"}}, "known_limit": "Against 12 measured cases on GaN and SiC, ten of this method's conduction edges were within about 0.8 eV, as often high as low. MgO's was about 3 eV too low, and that of an oxide of Al and Ti 1.5 eV too high. So a change in the barrier for electrons between insulators was no better than predicting none.", "caveats": ["By our own rule, a cell is partly crystallised if its cations' strongest Bragg peak is over half a perfect crystal's. Glassy ones have 0.15 to 0.4 of it, and some lie between.", "The hybrid's gaps of these glasses can miss those of real films by about 2 eV either way. Silica's is 9.9 eV against a measured 8.9 (Afanas'ev and Stesmans, 2000), and MgO's barriers on GaN are 2.3 eV for holes and 0.1 for electrons, against a measured 1.2 and 2.8 (Supardan and colleagues, 2019)."], "quench_ps": 14.1, "partly_crystallised": false, "density_g_cm3": 4.504, "optical_permittivity_zz": 3.507, "gap_ev": {"r2scan": 3.967, "hse06": 4.965, "dielectric_dependent_pbe0": 6.015, "dielectric_dependent_pbe0_with_vibrations": 5.477}, "cations": {"Al": {"anions_around": 4.25, "median_bond_angstrom": 1.772}, "Y": {"anions_around": 6.393, "median_bond_angstrom": 2.297}}, "largest_force_left_ev_angstrom": 0.041, "structure_from_learned_potential": {"lattice_angstrom": [[11.178, 0.0, 0.0], [0.0, 11.178, 0.0], [0.0, 0.0, 11.178]], "sites_fractional": [["O", 0.9329, 0.9649, 0.0308], ["Al", 0.3114, 0.7533, 0.6344], ["Y", 0.4099, 0.5193, 0.8022], ["O", 0.6877, 0.1874, 0.2527], ["Al", 0.6279, 0.7505, 0.9456], ["O", 0.2365, 0.0972, 0.0696], ["Y", 0.7026, 0.4648, 0.7047], ["Al", 0.1991, 0.4453, 0.0179], ["O", 0.485, 0.0836, 0.8507], ["Y", 0.617, 0.7671, 0.6288], ["Y", 0.3958, 0.7067, 0.0671], ["O", 0.8457, 0.1573, 0.4666], ["O", 0.101, 0.4845, 0.172], ["O", 0.4938, 0.7078, 0.3978], ["O", 0.7657, 0.5042, 0.1791], ["Y", 0.2314, 0.0526, 0.4966], ["O", 0.2723, 0.2557, 0.4855], ["O", 0.3865, 0.3997, 0.3447], ["Y", 0.1746, 0.3498, 0.321], ["O", 0.3267, 0.4446, 0.6341], ["O", 0.4878, 0.5622, 0.1664], ["Y", 0.7191, 0.3182, 0.4076], ["O", 0.0533, 0.4025, 0.9606], ["O", 0.7088, 0.7495, 0.0854], ["O", 0.6997, 0.8004, 0.8136], ["O", 0.2269, 0.8844, 0.6129], ["O", 0.9288, 0.142, 0.8639], ["O", 0.2844, 0.6668, 0.5048], ["O", 0.039, 0.7164, 0.0691], ["Y", 0.9196, 0.2065, 0.6435], ["Y", 0.1285, 0.7751, 0.4144], ["Y", 0.4518, 0.5347, 0.4881], ["O", 0.5416, 0.5798, 0.6537], ["O", 0.159, 0.9027, 0.8515], ["O", 0.3731, 0.0977, 0.629], ["O", 0.7643, 0.5713, 0.8815], ["Y", 0.1117, 0.7122, 0.889], ["O", 0.8559, 0.9787, 0.2651], ["Y", 0.8207, 0.9611, 0.8445], ["Y", 0.643, 0.4702, 0.0103], ["O", 0.2875, 0.3644, 0.1276], ["O", 0.2907, 0.3826, 0.8898], ["O", 0.6333, 0.4973, 0.4036], ["Y", 0.5689, 0.1161, 0.6509], ["Al", 0.8523, 0.6682, 0.7901], ["O", 0.5211, 0.3253, 0.1202], ["Y", 0.2433, 0.2645, 0.688], ["Y", 0.037, 0.8942, 0.66], ["Al", 0.5488, 0.0074, 0.9736], ["O", 0.4403, 0.1602, 0.313], ["Y", 0.9208, 0.4088, 0.1161], ["Y", 0.9882, 0.1018, 0.3428], ["O", 0.0955, 0.1171, 0.6222], ["Y", 0.8864, 0.8132, 0.1517], ["O", 0.0286, 0.7031, 0.5654], ["O", 0.6332, 0.9558, 0.5615], ["Y", 0.8869, 0.595, 0.4743], ["Y", 0.3351, 0.9715, 0.7762], ["O", 0.2514, 0.6608, 0.748], ["O", 0.4226, 0.8462, 0.1971], ["O", 0.2422, 0.1417, 0.8397], ["O", 0.0275, 0.9387, 0.4551], ["Y", 0.6478, 0.6442, 0.277], ["Al", 0.8002, 0.2387, 0.8694], ["O", 0.7887, 0.6419, 0.6461], ["O", 0.1749, 0.1334, 0.3177], ["Al", 0.9973, 0.4244, 0.8167], ["O", 0.4856, 0.0871, 0.0952], ["Y", 0.1462, 0.5366, 0.6106], ["Al", 0.1075, 0.6403, 0.1893], ["Y", 0.8, 0.9447, 0.4645], ["Al", 0.4204, 0.4233, 0.1911], ["Al", 0.5457, 0.1899, 0.1978], ["Y", 0.8137, 0.1159, 0.1187], ["O", 0.8237, 0.4056, 0.5454], ["O", 0.2861, 0.9007, 0.3764], ["O", 0.9967, 0.6932, 0.2956], ["O", 0.7001, 0.0385, 0.9797], ["Al", 0.3706, 0.7748, 0.3275], ["O", 0.4406, 0.8177, 0.6913], ["O", 0.9399, 0.7991, 0.8143], ["Y", 0.094, 0.0604, 0.9475], ["O", 0.8583, 0.3601, 0.7888], ["O", 0.2464, 0.6921, 0.2523], ["O", 0.2463, 0.5983, 0.9974], ["O", 0.9976, 0.578, 0.7864], ["Al", 0.4175, 0.2629, 0.4298], ["O", 0.5682, 0.3977, 0.8407], ["O", 0.7262, 0.1742, 0.7467], ["O", 0.8696, 0.9851, 0.6524], ["O", 0.5515, 0.2702, 0.5135], ["Y", 0.3641, 0.2189, 0.9736], ["O", 0.0762, 0.3631, 0.6959], ["O", 0.0774, 0.4698, 0.4386], ["Y", 0.3277, 0.0237, 0.2179], ["O", 0.5048, 0.8577, 0.9634], ["O", 0.7682, 0.7487, 0.4058], ["O", 0.7797, 0.2955, 0.0137], ["O", 0.5251, 0.6274, 0.9376], ["O", 0.9534, 0.2451, 0.2114]]}, "structure_after_r2scan": {"lattice_angstrom": [[11.223, 0.098, 0.006], [0.098, 10.958, 0.002], [0.006, 0.002, 11.312]], "sites_fractional": [["O", 0.9317, 0.9681, 0.0302], ["Al", 0.3123, 0.7507, 0.6331], ["Y", 0.4121, 0.5174, 0.8018], ["O", 0.6851, 0.1825, 0.2549], ["Al", 0.6399, 0.7348, 0.9375], ["O", 0.234, 0.0931, 0.0702], ["Y", 0.7019, 0.4627, 0.7051], ["Al", 0.2019, 0.4463, 0.0183], ["O", 0.4842, 0.0834, 0.8532], ["Y", 0.6204, 0.7678, 0.6208], ["Y", 0.4011, 0.7095, 0.0603], ["O", 0.8513, 0.1596, 0.4613], ["O", 0.1003, 0.4825, 0.1719], ["O", 0.4897, 0.7049, 0.3961], ["O", 0.7652, 0.5033, 0.1802], ["Y", 0.2314, 0.0528, 0.4977], ["O", 0.2737, 0.2569, 0.4864], ["O", 0.3873, 0.4005, 0.3437], ["Y", 0.1779, 0.3521, 0.3212], ["O", 0.33, 0.4411, 0.6366], ["O", 0.4901, 0.5625, 0.1655], ["Y", 0.718, 0.3156, 0.4068], ["O", 0.0581, 0.4029, 0.9602], ["O", 0.7057, 0.7506, 0.0853], ["O", 0.7006, 0.8056, 0.8068], ["O", 0.2274, 0.8845, 0.614], ["O", 0.9297, 0.1442, 0.8588], ["O", 0.284, 0.6621, 0.5061], ["O", 0.0389, 0.7149, 0.0681], ["Y", 0.9197, 0.21, 0.6408], ["Y", 0.1256, 0.7714, 0.4149], ["Y", 0.4538, 0.5311, 0.4903], ["O", 0.5434, 0.5778, 0.6528], ["O", 0.1634, 0.9008, 0.8542], ["O", 0.3729, 0.0976, 0.6325], ["O", 0.7552, 0.5932, 0.8914], ["Y", 0.1117, 0.7113, 0.8895], ["O", 0.8563, 0.9751, 0.2638], ["Y", 0.8173, 0.9676, 0.8385], ["Y", 0.6408, 0.4648, 0.0154], ["O", 0.2899, 0.3648, 0.1282], ["O", 0.2943, 0.3822, 0.8918], ["O", 0.6357, 0.4981, 0.4033], ["Y", 0.5664, 0.1214, 0.6561], ["Al", 0.8496, 0.6759, 0.7916], ["O", 0.5219, 0.3225, 0.122], ["Y", 0.2444, 0.2618, 0.6904], ["Y", 0.0384, 0.8986, 0.6595], ["Al", 0.5506, 0.0037, 0.9736], ["O", 0.44, 0.1572, 0.3139], ["Y", 0.9222, 0.4112, 0.1134], ["Y", 0.9891, 0.1003, 0.3362], ["O", 0.0971, 0.1171, 0.6246], ["Y", 0.884, 0.812, 0.1453], ["O", 0.0265, 0.7035, 0.5665], ["O", 0.6353, 0.9632, 0.5642], ["Y", 0.8835, 0.5939, 0.4794], ["Y", 0.3381, 0.967, 0.7785], ["O", 0.2509, 0.6597, 0.7466], ["O", 0.4202, 0.843, 0.1971], ["O", 0.2421, 0.1397, 0.8423], ["O", 0.029, 0.9415, 0.4554], ["Y", 0.6459, 0.6467, 0.2778], ["Al", 0.8009, 0.2432, 0.8686], ["O", 0.7899, 0.639, 0.6502], ["O", 0.1748, 0.1375, 0.3184], ["Al", 0.9996, 0.4259, 0.8189], ["O", 0.485, 0.0812, 0.0966], ["Y", 0.1481, 0.5359, 0.6101], ["Al", 0.1047, 0.6409, 0.1902], ["Y", 0.8008, 0.95, 0.4645], ["Al", 0.4209, 0.4238, 0.1917], ["Al", 0.5442, 0.1841, 0.1992], ["Y", 0.8111, 0.1159, 0.118], ["O", 0.8209, 0.3995, 0.549], ["O", 0.2819, 0.8986, 0.375], ["O", 0.9929, 0.6968, 0.2935], ["O", 0.6991, 0.0428, 0.9772], ["Al", 0.3662, 0.7698, 0.3241], ["O", 0.4424, 0.8143, 0.685], ["O", 0.9404, 0.8067, 0.813], ["Y", 0.093, 0.0606, 0.9472], ["O", 0.8586, 0.369, 0.7939], ["O", 0.2417, 0.6884, 0.2549], ["O", 0.2492, 0.6004, 0.9977], ["O", 0.9932, 0.5821, 0.7918], ["Al", 0.4172, 0.2615, 0.4296], ["O", 0.5739, 0.3938, 0.8409], ["O", 0.7272, 0.1803, 0.7459], ["O", 0.8704, 0.9915, 0.6487], ["O", 0.5497, 0.2724, 0.5128], ["Y", 0.3623, 0.2142, 0.9755], ["O", 0.0762, 0.3651, 0.6974], ["O", 0.0765, 0.4719, 0.4392], ["Y", 0.3252, 0.0233, 0.2192], ["O", 0.5089, 0.8524, 0.9575], ["O", 0.759, 0.7491, 0.4208], ["O", 0.7808, 0.2988, 0.0123], ["O", 0.5248, 0.6207, 0.9362], ["O", 0.9494, 0.2415, 0.2031]]}, "run_times": ["r²SCAN and HSE06 on the channel's crystal in our DFT code (4 atoms): 11 s on 16 vCPUs (Intel Xeon).", "melt, quench and vibrations of the glass with PET-MAD, 6 runs (100 atoms): 963 to 3,438 s each on 4 vCPUs (AMD EPYC, Intel Xeon).", "r²SCAN relaxation of the glass in our DFT code, 6 runs (100 atoms): 77 to 180 s each on 16 vCPUs (AMD EPYC, Intel Xeon).", "levels of the glass in our DFT code, once with HSE06 and twice with dielectric-dependent PBE0, 6 runs (100 atoms): 174 to 291 s each on 16 vCPUs (AMD EPYC, Intel Xeon).", "melt and quench of the insulator on the channel with PET-MAD, 10 runs (287 atoms): 664 to 2,624 s each on 16 vCPUs (AMD EPYC, Intel Xeon).", "r²SCAN relaxation of the stack in our DFT code, 10 runs (377 atoms): 373 to 701 s each on 16 vCPUs (AMD EPYC, Intel Xeon)."]}